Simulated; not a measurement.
{"series": "exchange with a surface group, as the face changes (reaction: Al(CH₃)₃(g) + H* → Al(CH₃)₂* + CH₄(g); crystal: AlN; cover of the other sites: H)", "what_changes": "the face", "about": "These values are gathered from the members' own records, and the series may have further members that aren't given here. A pair of members is compared in the methods that have both. The methods disagree on it if two put it in opposite orders, each by more than any stated margin, and it's otherwise too close to tell if one is within that margin. Signs are counted likewise. A percentage is null where the mean size is within the margin. Agreement between methods doesn't show that they're right.", "quantities": [{"quantity": "the barrier from the lowest earlier minimum on the surface to the saddle, in eV", "methods_and_checks": ["Plane-wave PAW DFT on slabs in the DFT code, with no zero-point terms. A learned potential proposed the structures, r²SCAN+rVV10 converged them, and any other method is a single point on those. This sort of step hasn't been checked against measurements. Where 17 of our saddles' energies from the gas were set against experiments, mostly for small molecules on silicon and metals, r²SCAN+rVV10 was off by 0.38 eV on average (70% of their mean size), and too low in 16. On the same structures the error was 0.30 eV (55%) in rev-vdW-DF2, 0.28 eV (51%) in RPBE. RPBE has no dispersion term, so can put a state that dispersion binds, as it does a large adsorbed molecule, far too high. The methods' agreement is therefore also counted without it."], "members": [{"member": "(000-1), at a surface N atom, with one top atom in four uncovered", "r²SCAN+rVV10": 1.35, "HSE06-D3(BJ)": 1.42, "rev-vdW-DF2": 1.26, "RPBE": 1.25, "ωB97M-V": 1.52}, {"member": "(0001), at a surface Al atom, with one top atom in four uncovered", "note": "Other bonds changed too, so its value isn't this step's."}, {"member": "(0001)-2×2 with N adatoms, at a surface N adatom", "note": "Its own record lists a doubt. Its barrier is out of a deeper well, in which a ligand has passed to the surface.", "r²SCAN+rVV10": 1.52, "HSE06-D3(BJ)": 1.58, "rev-vdW-DF2": 1.48, "RPBE": 1.47, "ωB97M-V": 1.67}], "agreement": {"margin": 0.03, "all methods but RPBE": {"on_each_member's_sign": {"agree": 2, "disagree": 0}, "on_each_pair's_order": {"agree": 1, "disagree": 0}}, "all methods": {"on_each_member's_sign": {"agree": 2, "disagree": 0}, "on_each_pair's_order": {"agree": 1, "disagree": 0}}, "HSE06-D3(BJ) against r²SCAN+rVV10": {"on_each_member's_sign": {"agree": 2, "disagree": 0}, "on_each_pair's_order": {"agree": 1, "disagree": 0}, "mean_difference": 0.065, "mean_absolute_difference_as_percent_of_the_mean_size": 4.5, "mean_absolute_difference_in_changes_between_members_as_percent_of_their_mean_size": 5.9}, "rev-vdW-DF2 against r²SCAN+rVV10": {"on_each_member's_sign": {"agree": 2, "disagree": 0}, "on_each_pair's_order": {"agree": 1, "disagree": 0}, "mean_difference": -0.065, "mean_absolute_difference_as_percent_of_the_mean_size": 4.5, "mean_absolute_difference_in_changes_between_members_as_percent_of_their_mean_size": 29.4}, "ωB97M-V against r²SCAN+rVV10": {"on_each_member's_sign": {"agree": 2, "disagree": 0}, "on_each_pair's_order": {"agree": 1, "disagree": 0}, "mean_difference": 0.16, "mean_absolute_difference_as_percent_of_the_mean_size": 11.1, "mean_absolute_difference_in_changes_between_members_as_percent_of_their_mean_size": 11.8}, "RPBE against r²SCAN+rVV10": {"on_each_member's_sign": {"agree": 2, "disagree": 0}, "on_each_pair's_order": {"agree": 1, "disagree": 0}, "mean_difference": -0.075, "mean_absolute_difference_as_percent_of_the_mean_size": 5.2, "mean_absolute_difference_in_changes_between_members_as_percent_of_their_mean_size": 29.4}}}, {"quantity": "the largest rise on the whole way from the reactants to the products, any desorption included, in eV", "methods_and_checks": ["Plane-wave PAW DFT on slabs in the DFT code, with no zero-point terms. A learned potential proposed the structures, r²SCAN+rVV10 converged them, and any other method is a single point on those. This sort of step hasn't been checked against measurements. Where 17 of our saddles' energies from the gas were set against experiments, mostly for small molecules on silicon and metals, r²SCAN+rVV10 was off by 0.38 eV on average (70% of their mean size), and too low in 16. On the same structures the error was 0.30 eV (55%) in rev-vdW-DF2, 0.28 eV (51%) in RPBE. RPBE has no dispersion term, so can put a state that dispersion binds, as it does a large adsorbed molecule, far too high. The methods' agreement is therefore also counted without it."], "members": [{"member": "(000-1), at a surface N atom, with one top atom in four uncovered", "r²SCAN+rVV10": 1.35, "HSE06-D3(BJ)": 1.42, "rev-vdW-DF2": 1.26, "RPBE": 1.25, "ωB97M-V": 1.52}, {"member": "(0001), at a surface Al atom, with one top atom in four uncovered", "note": "Other bonds changed too, so its value isn't this step's."}, {"member": "(0001)-2×2 with N adatoms, at a surface N adatom", "note": "Its own record lists a doubt. Its barrier is out of a deeper well, in which a ligand has passed to the surface.", "r²SCAN+rVV10": 1.52, "HSE06-D3(BJ)": 1.58, "rev-vdW-DF2": 1.48, "RPBE": 1.47, "ωB97M-V": 1.67}], "agreement": {"margin": 0.03, "all methods but RPBE": {"on_each_member's_sign": {"agree": 2, "disagree": 0}, "on_each_pair's_order": {"agree": 1, "disagree": 0}}, "all methods": {"on_each_member's_sign": {"agree": 2, "disagree": 0}, "on_each_pair's_order": {"agree": 1, "disagree": 0}}, "HSE06-D3(BJ) against r²SCAN+rVV10": {"on_each_member's_sign": {"agree": 2, "disagree": 0}, "on_each_pair's_order": {"agree": 1, "disagree": 0}, "mean_difference": 0.065, "mean_absolute_difference_as_percent_of_the_mean_size": 4.5, "mean_absolute_difference_in_changes_between_members_as_percent_of_their_mean_size": 5.9}, "rev-vdW-DF2 against r²SCAN+rVV10": {"on_each_member's_sign": {"agree": 2, "disagree": 0}, "on_each_pair's_order": {"agree": 1, "disagree": 0}, "mean_difference": -0.065, "mean_absolute_difference_as_percent_of_the_mean_size": 4.5, "mean_absolute_difference_in_changes_between_members_as_percent_of_their_mean_size": 29.4}, "ωB97M-V against r²SCAN+rVV10": {"on_each_member's_sign": {"agree": 2, "disagree": 0}, "on_each_pair's_order": {"agree": 1, "disagree": 0}, "mean_difference": 0.16, "mean_absolute_difference_as_percent_of_the_mean_size": 11.1, "mean_absolute_difference_in_changes_between_members_as_percent_of_their_mean_size": 11.8}, "RPBE against r²SCAN+rVV10": {"on_each_member's_sign": {"agree": 2, "disagree": 0}, "on_each_pair's_order": {"agree": 1, "disagree": 0}, "mean_difference": -0.075, "mean_absolute_difference_as_percent_of_the_mean_size": 5.2, "mean_absolute_difference_in_changes_between_members_as_percent_of_their_mean_size": 29.4}}}, {"quantity": "the saddle's energy from the gas, in eV", "methods_and_checks": ["Plane-wave PAW DFT on slabs in the DFT code, with no zero-point terms. A learned potential proposed the structures, r²SCAN+rVV10 converged them, and any other method is a single point on those. This sort of step hasn't been checked against measurements. Where 17 of our saddles' energies from the gas were set against experiments, mostly for small molecules on silicon and metals, r²SCAN+rVV10 was off by 0.38 eV on average (70% of their mean size), and too low in 16. On the same structures the error was 0.30 eV (55%) in rev-vdW-DF2, 0.28 eV (51%) in RPBE. RPBE has no dispersion term, so can put a state that dispersion binds, as it does a large adsorbed molecule, far too high. The methods' agreement is therefore also counted without it."], "members": [{"member": "(000-1), at a surface N atom, with one top atom in four uncovered", "r²SCAN+rVV10": -0.9, "HSE06-D3(BJ)": -1.05, "rev-vdW-DF2": -0.76, "RPBE": 0.31, "ωB97M-V": -0.79}, {"member": "(0001), at a surface Al atom, with one top atom in four uncovered", "note": "Its own record lists a doubt.", "r²SCAN+rVV10": -0.1, "HSE06-D3(BJ)": -0.26, "rev-vdW-DF2": 0.08, "RPBE": 1.05, "ωB97M-V": 0.25}, {"member": "(0001)-2×2 with N adatoms, at a surface N adatom", "note": "Its own record lists a doubt. Its barrier is out of a deeper well, in which a ligand has passed to the surface.", "r²SCAN+rVV10": -0.3, "HSE06-D3(BJ)": -0.52, "rev-vdW-DF2": -0.08, "RPBE": 0.86, "ωB97M-V": -0.36}], "agreement": {"margin": 0.03, "all methods but RPBE": {"on_each_member's_sign": {"agree": 2, "disagree": 1}, "on_each_pair's_order": {"agree": 3, "disagree": 0}}, "all methods": {"on_each_member's_sign": {"agree": 0, "disagree": 3}, "on_each_pair's_order": {"agree": 3, "disagree": 0}}, "HSE06-D3(BJ) against r²SCAN+rVV10": {"on_each_member's_sign": {"agree": 3, "disagree": 0}, "on_each_pair's_order": {"agree": 3, "disagree": 0}, "mean_difference": -0.177, "mean_absolute_difference_as_percent_of_the_mean_size": 40.8, "mean_absolute_difference_in_changes_between_members_as_percent_of_their_mean_size": 8.8}, "rev-vdW-DF2 against r²SCAN+rVV10": {"on_each_member's_sign": {"agree": 2, "disagree": 1}, "on_each_pair's_order": {"agree": 3, "disagree": 0}, "mean_difference": 0.18, "mean_absolute_difference_as_percent_of_the_mean_size": 41.5, "mean_absolute_difference_in_changes_between_members_as_percent_of_their_mean_size": 10.0}, "ωB97M-V against r²SCAN+rVV10": {"on_each_member's_sign": {"agree": 2, "disagree": 1}, "on_each_pair's_order": {"agree": 3, "disagree": 0}, "mean_difference": 0.133, "mean_absolute_difference_as_percent_of_the_mean_size": 40.0, "mean_absolute_difference_in_changes_between_members_as_percent_of_their_mean_size": 51.2}, "RPBE against r²SCAN+rVV10": {"on_each_member's_sign": {"agree": 0, "disagree": 3}, "on_each_pair's_order": {"agree": 3, "disagree": 0}, "mean_difference": 1.17, "mean_absolute_difference_as_percent_of_the_mean_size": 270.8, "mean_absolute_difference_in_changes_between_members_as_percent_of_their_mean_size": 7.5}}}, {"quantity": "the adsorption energy, in eV", "methods_and_checks": ["Plane-wave PAW DFT on slabs in the DFT code, with no zero-point terms. A learned potential proposed the structures, r²SCAN+rVV10 converged them, and any other method is a single point on those. This sort of step hasn't been checked against measurements. Where 17 of our saddles' energies from the gas were set against experiments, mostly for small molecules on silicon and metals, r²SCAN+rVV10 was off by 0.38 eV on average (70% of their mean size), and too low in 16. On the same structures the error was 0.30 eV (55%) in rev-vdW-DF2, 0.28 eV (51%) in RPBE. RPBE has no dispersion term, so can put a state that dispersion binds, as it does a large adsorbed molecule, far too high. The methods' agreement is therefore also counted without it."], "members": [{"member": "(000-1), at a surface N atom, with one top atom in four uncovered", "r²SCAN+rVV10": -2.25, "HSE06-D3(BJ)": -2.47, "rev-vdW-DF2": -2.02, "RPBE": -0.94, "ωB97M-V": -2.3}, {"member": "(0001)-2×2 with N adatoms, at a surface N adatom", "note": "Its own record lists a doubt. In its adsorbed state a bond of the surface's own has already changed. Its barrier is out of a deeper well, in which a ligand has passed to the surface.", "r²SCAN+rVV10": -1.81, "HSE06-D3(BJ)": -2.04, "rev-vdW-DF2": -1.55, "RPBE": -0.61, "ωB97M-V": -1.89}], "agreement": {"margin": 0.03, "all methods but RPBE": {"on_each_member's_sign": {"agree": 2, "disagree": 0}, "on_each_pair's_order": {"agree": 1, "disagree": 0}}, "all methods": {"on_each_member's_sign": {"agree": 2, "disagree": 0}, "on_each_pair's_order": {"agree": 1, "disagree": 0}}, "HSE06-D3(BJ) against r²SCAN+rVV10": {"on_each_member's_sign": {"agree": 2, "disagree": 0}, "on_each_pair's_order": {"agree": 1, "disagree": 0}, "mean_difference": -0.225, "mean_absolute_difference_as_percent_of_the_mean_size": 11.1, "mean_absolute_difference_in_changes_between_members_as_percent_of_their_mean_size": 2.3}, "rev-vdW-DF2 against r²SCAN+rVV10": {"on_each_member's_sign": {"agree": 2, "disagree": 0}, "on_each_pair's_order": {"agree": 1, "disagree": 0}, "mean_difference": 0.245, "mean_absolute_difference_as_percent_of_the_mean_size": 12.1, "mean_absolute_difference_in_changes_between_members_as_percent_of_their_mean_size": 6.8}, "ωB97M-V against r²SCAN+rVV10": {"on_each_member's_sign": {"agree": 2, "disagree": 0}, "on_each_pair's_order": {"agree": 1, "disagree": 0}, "mean_difference": -0.065, "mean_absolute_difference_as_percent_of_the_mean_size": 3.2, "mean_absolute_difference_in_changes_between_members_as_percent_of_their_mean_size": 6.8}, "RPBE against r²SCAN+rVV10": {"on_each_member's_sign": {"agree": 2, "disagree": 0}, "on_each_pair's_order": {"agree": 1, "disagree": 0}, "mean_difference": 1.26, "mean_absolute_difference_as_percent_of_the_mean_size": 61.8, "mean_absolute_difference_in_changes_between_members_as_percent_of_their_mean_size": 25.0}}}, {"quantity": "the reaction energy, in eV", "methods_and_checks": ["Plane-wave PAW DFT on slabs in the DFT code, with no zero-point terms. A learned potential proposed the structures, r²SCAN+rVV10 converged them, and any other method is a single point on those. This sort of step hasn't been checked against measurements. Where 17 of our saddles' energies from the gas were set against experiments, mostly for small molecules on silicon and metals, r²SCAN+rVV10 was off by 0.38 eV on average (70% of their mean size), and too low in 16. On the same structures the error was 0.30 eV (55%) in rev-vdW-DF2, 0.28 eV (51%) in RPBE. RPBE has no dispersion term, so can put a state that dispersion binds, as it does a large adsorbed molecule, far too high. The methods' agreement is therefore also counted without it."], "members": [{"member": "(000-1), at a surface N atom, with one top atom in four uncovered", "r²SCAN+rVV10": -1.67, "HSE06-D3(BJ)": -1.85, "rev-vdW-DF2": -1.57, "RPBE": -0.97, "ωB97M-V": -1.7}, {"member": "(0001), at a surface Al atom, with one top atom in four uncovered", "note": "Its own record says why its value may be off, so it's left out here."}, {"member": "(0001)-2×2 with N adatoms, at a surface N adatom", "note": "Its own record lists a doubt. Its barrier is out of a deeper well, in which a ligand has passed to the surface.", "r²SCAN+rVV10": -1.36, "HSE06-D3(BJ)": -1.49, "rev-vdW-DF2": -1.27, "RPBE": -0.83, "ωB97M-V": -1.37}], "agreement": {"margin": 0.03, "all methods but RPBE": {"on_each_member's_sign": {"agree": 2, "disagree": 0}, "on_each_pair's_order": {"agree": 1, "disagree": 0}}, "all methods": {"on_each_member's_sign": {"agree": 2, "disagree": 0}, "on_each_pair's_order": {"agree": 1, "disagree": 0}}, "HSE06-D3(BJ) against r²SCAN+rVV10": {"on_each_member's_sign": {"agree": 2, "disagree": 0}, "on_each_pair's_order": {"agree": 1, "disagree": 0}, "mean_difference": -0.155, "mean_absolute_difference_as_percent_of_the_mean_size": 10.2, "mean_absolute_difference_in_changes_between_members_as_percent_of_their_mean_size": 16.1}, "rev-vdW-DF2 against r²SCAN+rVV10": {"on_each_member's_sign": {"agree": 2, "disagree": 0}, "on_each_pair's_order": {"agree": 1, "disagree": 0}, "mean_difference": 0.095, "mean_absolute_difference_as_percent_of_the_mean_size": 6.3, "mean_absolute_difference_in_changes_between_members_as_percent_of_their_mean_size": 3.2}, "ωB97M-V against r²SCAN+rVV10": {"on_each_member's_sign": {"agree": 2, "disagree": 0}, "on_each_pair's_order": {"agree": 1, "disagree": 0}, "mean_difference": -0.02, "mean_absolute_difference_as_percent_of_the_mean_size": 1.3, "mean_absolute_difference_in_changes_between_members_as_percent_of_their_mean_size": 6.5}, "RPBE against r²SCAN+rVV10": {"on_each_member's_sign": {"agree": 2, "disagree": 0}, "on_each_pair's_order": {"agree": 1, "disagree": 0}, "mean_difference": 0.615, "mean_absolute_difference_as_percent_of_the_mean_size": 40.6, "mean_absolute_difference_in_changes_between_members_as_percent_of_their_mean_size": 54.8}}}]}